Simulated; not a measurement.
{"formula": "ZnS", "space_group": "R3m", "property": "effective masses", "method": {"name": "r²SCAN without spin–orbit coupling or phonons, as the bare bands' conductivity masses, averaged over each edge's carriers at 300 K", "program": "The DFT code and BoltzTraP2 26.3.1", "known_error": "In our tests against HSE06 with spin–orbit coupling, r²SCAN's mean masses were 8% off for the electrons of 12 semiconductors and 13% off for the holes of nine, which were mostly too light."}, "notes": ["A carrier's mass is the harmonic mean over directions.", "The distance to the next band is the least at one k-point, among the states within 0.1 eV of the edge.", "Spin–orbit coupling splits a degenerate valence top, and can make the holes' density-of-states mass lighter.", "The remaining notes are on the crystal's structure and ground state.", "The gap in r²SCAN is typically 20 to 30% too narrow, by our tests."], "caution": "Some of these results are doubtful; see the notes after them.", "structure": {"cell": {"a": 3.81, "c": 168.079}, "sites": [["Zn", "3a", 0, 0, 0], ["Zn", "3a", 0, 0, 0.0371], ["Zn", "3a", 0, 0, 0.0926], ["Zn", "3a", 0, 0, 0.1297], ["Zn", "3a", 0, 0, 0.1852], ["Zn", "3a", 0, 0, 0.2408], ["Zn", "3a", 0, 0, 0.2963], ["Zn", "3a", 0, 0, 0.3519], ["Zn", "3a", 0, 0, 0.4074], ["Zn", "3a", 0, 0, 0.4815], ["Zn", "3a", 0, 0, 0.5371], ["Zn", "3a", 0, 0, 0.5926], ["Zn", "3a", 0, 0, 0.6482], ["Zn", "3a", 0, 0, 0.7223], ["Zn", "3a", 0, 0, 0.7778], ["Zn", "3a", 0, 0, 0.8334], ["Zn", "3a", 0, 0, 0.8889], ["Zn", "3a", 0, 0, 0.9445], ["S", "3a", 0, 0, 0.0139], ["S", "3a", 0, 0, 0.051], ["S", "3a", 0, 0, 0.1065], ["S", "3a", 0, 0, 0.1436], ["S", "3a", 0, 0, 0.1991], ["S", "3a", 0, 0, 0.2547], ["S", "3a", 0, 0, 0.3102], ["S", "3a", 0, 0, 0.3658], ["S", "3a", 0, 0, 0.4213], ["S", "3a", 0, 0, 0.4954], ["S", "3a", 0, 0, 0.551], ["S", "3a", 0, 0, 0.6065], ["S", "3a", 0, 0, 0.662], ["S", "3a", 0, 0, 0.7361], ["S", "3a", 0, 0, 0.7917], ["S", "3a", 0, 0, 0.8473], ["S", "3a", 0, 0, 0.9028], ["S", "3a", 0, 0, 0.9584]], "relaxed_in": "r²SCAN", "starting_structure": "a calculated one from the Materials Project"}, "values": {"electron_mass_mₑ": 0.22, "electron_masses_by_direction_mₑ": {"in the ab plane": 0.21, "along c": 0.24}, "electron_density_of_states_mass_mₑ": 0.2, "effective_density_of_conduction_states_at_300_K_per_cm3": 2.3e+18, "conduction_bottom_at": "Γ", "distance_to_the_next_conduction_band_eV": 0.01, "hole_mass_mₑ": 1.4, "hole_masses_by_direction_mₑ": {"in the ab plane": 1.1, "along c": 2.5}, "hole_density_of_states_mass_mₑ": 2.0, "effective_density_of_valence_states_at_300_K_per_cm3": 7.2e+19, "valence_top_at": "Γ", "distance_to_the_next_valence_band_eV": 0.0}, "measured": ["Measured on ZnS (phase not stated): electron mass 0.28 m_e (300 K).", "Measured on ZnS (wurtzite, P63mc): electron mass 0.28 m_e (in the basal plane).", "Measured on ZnS (wurtzite, P63mc): electron mass 0.28 m_e (along c).", "Measured on ZnS (phase not stated): hole mass 0.58 m_e.", "Measured on ZnS (P63mc): hole mass 0.49 m_e (in the basal plane, top).", "Measured on ZnS (wurtzite, P63mc): hole mass 1.4 m_e (along c).", "Measured on ZnS (wurtzite, P63mc): hole mass 0.6 m_e.", "Measured on ZnS (hexagonal): hole mass 1.4 m_e (along c, heavy hole).", "Measured on ZnS (α, P63mc): hole mass 0.5 m_e (in the basal plane).", "Measured on ZnS (phase not stated): hole mass 1.4 m_e (along c)."], "ground_state": {"method": "r²SCAN", "program": "dft", "energy_above_hull_meV_per_atom": 0, "magnetic_order": "none"}, "notes_on_the_results": {"notes": ["Two bands meet at the valence top, to within 5 meV.", "A check of the slopes at some points suggests that the interpolation makes the holes about 13% too heavy."]}, "run_times": {"this_property": ["r²SCAN single point with band energies, 8 runs (36 atoms, 49 k-points): from 13 s (bands at 16 k-points) to 3.5 min (bands at 160 k-points) on 16 vCPUs, summing to 12 min.", "BoltzTraP2, band interpolation and Boltzmann transport (36 atoms, 26 bands, 122 irreducible k-points): 32 s on 4 vCPUs (AMD EPYC).", "Together these used 3.3 vCPU-hours."]}}